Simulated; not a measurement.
{"formula": "Ba2CaUO6", "space_group": "P2_1/c", "property": "Seebeck coefficient against doping and temperature", "of": {"carriers": "electrons"}, "method": {"name": "Boltzmann equation at a constant relaxation time, on HSE06's bands with spin–orbit coupling, as our own script fitted them to its levels and r²SCAN's", "program": "The DFT code and BoltzTraP2 26.3.1", "known_error": "In our only tests with gaps over 1 eV in r²SCAN, on three oxides and TiCoSb, whose gaps reach 2.2 eV, it fell short of all 14 measured coefficients, typically by a third. Our checks add no k-points between the lines that a note describes, so a value can occasionally be off by several times what they show, above all where many bands cross near an edge, as in a supercell."}, "notes": ["Each mass is that of one parabolic band with as many electrons and the same conductivity or Seebeck coefficient.", "The values without an axis are for grains of all orientations side by side. In so low a symmetry the axes are the conductivity's principal ones, which are found anew at each doping and temperature.", "While one sign of carrier conducts, the coefficient depends on how the relaxation time changes with energy, and not on its length. The second set of values has scattering in proportion to the density of states, which in doped crystals missed measurements by more, nearly always falling short, and sometimes had the wrong sign.", "Doping only moves the Fermi level in the static crystal's bands, which is crude at 10²¹ per cm³. Phonon drag and polarons are left out, and whether the crystal can be so doped or so heated isn't calculated.", "The remaining notes are on the crystal's structure and ground state.", "Where empty 5f levels set the gap, that in r²SCAN can be far narrower than a hybrid functional's, and we haven't tested it against measurement.", "With spin–orbit coupling a gap in r²SCAN is usually too narrow, so it needn't be nearer the real one than the gap without."], "caution": "Some of these results are doubtful; see the notes after them.", "values": {"net_doping_per_cm3": [1e+18, 1e+19, 1e+20, 1e+21], "seebeck_coefficient_microvolt_per_K": {"300 K": [-816, -617, -418, -214], "600 K": [-816, -617, -418, -214], "900 K": [-817, -619, -420, -215]}, "seebeck_coefficient_with_scattering_by_density_of_states_microvolt_per_K": {"300 K": [-819, -620, -422, -220], "600 K": [-822, -623, -424, -220], "900 K": [-824, -626, -427, -223]}, "seebeck_coefficient_by_axis_microvolt_per_K": {"best conducting": {"300 K": [-811, -613, -414, -210], "600 K": [-814, -615, -416, -211], "900 K": [-815, -617, -418, -213]}, "second": {"300 K": [-820, -621, -422, -218], "600 K": [-818, -619, -420, -215], "900 K": [-819, -620, -421, -217]}, "third": {"300 K": [-819, -620, -421, -218], "600 K": [-818, -619, -420, -215], "900 K": [-818, -620, -421, -216]}}, "conductivity_over_relaxation_time_1e18_per_ohm_m_s": {"300 K": [9.9e-05, 0.00099, 0.0099, 0.092], "600 K": [5.3e-05, 0.00053, 0.0052, 0.049], "900 K": [3.6e-05, 0.00036, 0.0036, 0.034]}, "conductivity_over_relaxation_time_by_axis_1e18_per_ohm_m_s": {"best conducting": {"300 K": [0.00013, 0.0013, 0.013, 0.12], "600 K": [6.7e-05, 0.00067, 0.0066, 0.062], "900 K": [4.5e-05, 0.00045, 0.0045, 0.042]}, "second": {"300 K": [8.6e-05, 0.00086, 0.0086, 0.08], "600 K": [4.7e-05, 0.00047, 0.0047, 0.044], "900 K": [3.2e-05, 0.00032, 0.0032, 0.03]}, "third": {"300 K": [8.3e-05, 0.00082, 0.0082, 0.077], "600 K": [4.5e-05, 0.00045, 0.0044, 0.042], "900 K": [3.1e-05, 0.00031, 0.0031, 0.029]}}, "fermi_level_above_the_conduction_band_bottom_eV": {"300 K": [-0.22, -0.16, -0.1, -0.04], "600 K": [-0.46, -0.34, -0.23, -0.1], "900 K": [-0.71, -0.53, -0.35, -0.17]}, "conductivity_mass_in_electron_masses": {"300 K": [280, 280, 290, 310], "600 K": [530, 530, 540, 580], "900 K": [780, 780, 780, 840]}, "seebeck_mass_in_electron_masses": {"300 K": [12, 12, 12, 11], "600 K": [6.1, 6.1, 6.0, 5.4], "900 K": [4.1, 4.1, 4.0, 3.6]}, "highest_power_factor_over_relaxation_time_1e10_W_per_m_K2_s": {"300 K": 0.42, "600 K": 0.22, "900 K": 0.16}, "doping_at_that_power_factor_per_cm3": {"300 K": 1e+21, "600 K": 1e+21, "900 K": 1e+21}, "seebeck_coefficient_at_that_power_factor_microvolt_per_K": {"300 K": -214, "600 K": -214, "900 K": -215}, "gap_of_these_bands_eV": 3.81}, "structure": {"cell": {"a": 6.17, "b": 6.131, "c": 10.623, "beta": 125.37}, "sites": [["Ba", "4e", 0.2552, 0.0179, 0.7496], ["Ca", "2a", 0, 0, 0], ["U", "2d", 0.5, 0, 0.5], ["O", "4e", 0.1937, 0.012, 0.2649], ["O", "4e", 0.2792, 0.7141, 0.0367], ["O", "4e", 0.3271, 0.2402, 0.0396]], "relaxed_in": "r²SCAN", "starting_structure": "a calculated one from the Materials Project"}, "ground_state": {"method": "r²SCAN", "program": "dft", "energy_above_hull_meV_per_atom": 0, "magnetic_order": "none"}, "notes_on_the_results": {"notes": ["Those differ slightly, which adds to the error of any difference between the runs, and can by itself fail a check.", "The electrons are so heavy that they may hop rather than move in bands, which the calculation assumes.", "The bands are r²SCAN's, corrected by a fit to HSE06's own levels at 36 k-points. Near the edges the fit misses a point that is left out of it by about 2 meV, on average.", "The bands have a gap of 3.81 eV, against a gap of 2.15 eV in r²SCAN with spin–orbit coupling. HSE06 places f bands only roughly, so these results would be unreliable if the narrow f bands of U lay near a band edge, which this calculation doesn't tell.", "Within 0.3 eV of their bottom, the conduction bands have minima at the zone-boundary point k = (0.5, 0, 0) (one valley) and at the zone-boundary point k = (0, 0.5, 0.5) (one valley, 0.02 eV higher). Here k is in the reciprocal axes of the conventional cell. Valleys with a barrier of under 15 meV between them count as one. Where two bands cross, the interpolation can make the crossing look like a valley.", "The electrons are so heavy that their band is probably the f band of U, so these values are unreliable.", "The sums count the calculated bands' states within 1.2 eV of the band edges, with BoltzTraP2's limit on the Fermi function's argument (fd._FD_XMAX) set to 60. For the second set, our script finds the mean squared velocity at each energy in bins of 0.005 meV, on up to eight randomly shifted k-meshes.", "BoltzTraP2 interpolated the bands from 482 k-points that symmetry leaves distinct, and misses further points near the edges by about 1 meV. The crystal's lattice planes lie up to 8.7 Å apart, so each k-point near a band edge was put on a line of 12 across the zone, at right angles to those planes. As a check, the sums were repeated with lines of half as many, and with a Fourier series that is smoother from one line to the next, each time with other random shifts. That changes the given tables of Seebeck coefficients and conductivities by 3% or less, with a coefficient's size taken as at least 86 μV/K and at most 500.", "The highest power factor is sought among the dopings of 10¹⁷ to 10²¹ per cm³ that give the coefficient the carriers' own sign, and leave the Fermi level within 0.5 eV of the gap. At 300, 600 and 900 K it is still rising at one of those limits."]}, "run_times": {"this_property": ["r²SCAN+SOC single point with band energies, 5 runs (20 atoms, 36 k-points): from 16 s (bands at 6 k-points) to 58 s (bands at 57 k-points) on 16 vCPUs (Intel Xeon), summing to 3.1 min.", "Gaussian-process model of a hybrid's correction to the bands, 3 runs: 1 to 2 s each on 4 vCPUs, summing to 5 s.", "HSE06+SOC single point with band energies, 2 runs (20 atoms, 12 k-points, light settings): 13 min (bands at 18 k-points) and 18 min (bands at 12 k-points) on 32 vCPUs.", "r²SCAN+SOC single point with band energies, 4 runs (20 atoms, 36 k-points): from 6.5 min to 10 min (both of those: bands at 91 k-points) on 16 vCPUs (Intel Xeon), summing to 32 min.", "BoltzTraP2, band interpolation and Boltzmann transport, 3 runs (20 atoms, 18 bands): from 15 s (482 irreducible k-points) to 23 s (242 irreducible k-points) on 4 vCPUs (Intel Xeon), summing to 61 s.", "BoltzTraP2, band interpolation and search for valleys (20 atoms, 18 bands, 123 irreducible k-points): 3 s on 4 vCPUs (Intel Xeon).", "Together these used 26 vCPU-hours."]}}